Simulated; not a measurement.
{"formula": "K2(OH)Br", "space_group": "P2_1/m", "property": "point defect", "of": {"defect": "O vacancy"}, "method": {"name": "r²SCAN supercell at one k-point, searched from several starting structures in PBEsol, corrected for its size, and set against HSE06's band edges", "program": "VASP 6.6.1, with our DFT code for the band edges and the permittivity, and pydefect 0.10.1 for the correction", "known_error": "Seven anion vacancies' levels were 0.6 eV from measured ones on average; formation energies were 0.5 eV off for Schottky and Frenkel pairs, nearly all in halides, and a like calculation of neutral oxygen vacancies was 0.8 eV off."}, "notes": ["Charges from +2 to 0 were calculated, in a supercell of 50 atoms whose images lie 10.0 Å apart. There, at one mean-value k-point, away from Γ, VASP relaxed seven defect structures with PBEsol, and then, with r²SCAN, the best at each charge that the defect held. A relaxation stops, often at its first step in the second functional, once it is predicted to gain under 4 meV more in the first or 8 meV in the second, and that gain is counted. One that runs out of steps may have up to 50 meV left. The size correction (after Kumagai and Oba) uses a static permittivity of 5.4 to 6.2 by axis.", "The remaining notes are on the crystal's structure and ground state.", "The gap in r²SCAN is typically 20 to 30% too narrow, by our tests."], "caution": "Some of these results are doubtful; see the notes after them.", "structure": {"cell": {"a": 6.71, "b": 4.248, "c": 8.47, "beta": 108.15}, "sites": [["K", "2e", 0.205, 0.25, 0.3818], ["K", "2e", 0.2098, 0.25, 0.966], ["O", "2e", 0.8135, 0.25, 0.8281], ["H", "2e", 0.6622, 0.25, 0.7887], ["Br", "2e", 0.6784, 0.25, 0.3]], "relaxed_in": "r²SCAN", "starting_structure": "a calculated one from the Materials Project"}, "values": {"host_band_gap_eV": 5.17, "stable_charges": [2, 0], "further_charges_may_be_stable": true, "transition_levels": [{"charges": "+2/0", "above_valence_band_eV": 1.65, "below_conduction_band_eV": 3.53}], "formation_energy_with_fermi_level_at_valence_band_top_eV": {"+2": -2.94, "+1": -0.76, "0": 0.35}, "formation_energy_with_fermi_level_in_mid_gap_eV": 0.35, "growth_for_these_energies": {"favours_the_defect": "most", "chemical_potentials_from_elements_at_0_K_eV": {"O": -3.61}, "in_equilibrium_with": ["H₂ gas at 1000 K and 1 bar", "elemental K", "solid KOH from the Materials Project"]}, "opposite_growth": {"chemical_potentials_from_elements_at_0_K_eV": {"O": -1.1}, "in_equilibrium_with": ["O₂ gas at 1000 K and 1 bar"], "adds_to_formation_energy_eV": 2.51}}, "ground_state": {"method": "r²SCAN", "program": "our DFT code", "energy_above_hull_meV_per_atom": 3, "magnetic_order": "none"}, "notes_on_the_results": {"notes": ["Aligned by the mean electrostatic potential, HSE06's valence-band top lies 0.74 eV below r²SCAN's, and its conduction-band bottom 0.17 eV above r²SCAN's, whose gap is 4.26 eV with the supercell's settings. Unless it is said below, a deep level stays put while those edges move, so its depth changes by that edge's shift.", "The level (+2/0) takes more than one electron at once (negative U), and there the charge +1 lies 0.53 eV higher.", "At a charge of +2, one H atom nearby moves 1.9 Å away from the site, and then has 2 Br at 1.70 to 1.73 Å. At a charge of 0, one H atom nearby moves 1.2 Å, into the empty site, and then has 5 K at 2.61 to 2.82 Å.", "These energies put the crystal 3 meV per atom above its competing phases of other formulas, which is within the functional's error, so it is taken as level with them, which narrows the chemical potentials' range or fixes them.", "No run was made at a negative charge, since the search stops where PBEsol shows no level of the defect's own for more electrons, so such a state isn't ruled out.", "Br₂, H₂ and O₂ are taken as no richer than at 1000 K and 1 bar, and all else is at 0 K. With the Fermi level less than 1.47 eV above the valence-band top its energy is below zero, so it would form until it had pushed the Fermi level back.", "At a charge of 0 it has in effect become H on O's site beside a vacancy of H. No barrier to that change was calculated, so a plain vacancy may persist, with other levels. Only the nearest neighbours are listed, so longer bonds may be left out. HSE06 often makes so wide a gap too narrow, by a few tenths of an eV or, in the widest, by over 2 eV, so levels may lie further from one edge or both than is given, and one just inside the true gap may be missed. The edges' error also passes into the formation energies of charged states, and of those with a shallow or localised carrier."]}, "run_times": {"this_property": ["Our DFT code, r²SCAN single point (10 atoms, 36 k-points): 10 s on 4 vCPUs (Intel Xeon).", "Our DFT code, HSE06 single point with band energies (10 atoms, 30 k-points, bands at 3 k-points): 43 s on 16 vCPUs (Intel Xeon).", "Our DFT code, r²SCAN single point with band energies (10 atoms, 96 k-points, bands at 4 k-points): 13 s on 4 vCPUs (Intel Xeon).", "Our DFT code, r²SCAN DFPT Γ-point phonons, permittivity and Born charges with their ground state (10 atoms, 36 k-points, further k-points of its own for the field's response): 19 s on 16 vCPUs (AMD EPYC).", "pydefect, finite-size charge corrections, 7 runs: 2 s each on 4 vCPUs, summing to 14 s.", "Its runs, timed or not, include those on the perfect crystal, and any on an element, but not those behind its hull of competing phases."]}}